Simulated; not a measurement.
{"formula": "CrIrPd2", "space_group": "P4/mmm", "property": "electric field gradients and quadrupole couplings", "method": {"name": "r²SCAN", "program": "our DFT code", "known_error": "These runs use our DFT code's usual PAW data, as the ground state did."}, "notes": ["The gradients are for atoms at rest. Vzz is the tensor's principal value of largest size. A coupling is the size of eQVzz/h, for the isotope's tabulated quadrupole moment Q (Stone, IAEA, INDC(NDS)-0833, 2021).", "Spin–orbit coupling is left out, which can move the gradients at and beside Ir. In our tests it moved some heavy elements' by next to nothing, and Bi's in Bi₂Se₃ by over half.", "The gradients are those of the magnetic state, whose order, uneven filling of the orbitals or slight distortion can give a site a gradient or an asymmetry that the structure's symmetry forbids. Where it makes a site's atoms differ, the largest is given. An NQR line leaves out the hyperfine field of that order, which would split it.", "The remaining notes are on the crystal's structure and ground state.", "r²SCAN puts the magnetic metals Cr, Fe and Co too low in energy beside many of their compounds, so one that has been made can seem unstable, most of all where that element is among its competing phases.", "r²SCAN can give a metal moments that are too large, or that the real one lacks, and can choose the wrong order."], "caution": "Some of these results are doubtful; see the notes after them.", "values": {"sites": {"Cr": {"Vzz_1e21_V_per_m2": 1.07, "asymmetry": 0.0, "isotope": "53Cr", "quadrupole_coupling_size_MHz": 3.89, "highest_NQR_line_MHz": 1.95}, "Ir": {"Vzz_1e21_V_per_m2": -3.44, "asymmetry": 0.0, "Vzz_axis": "along c", "isotope": "191Ir", "quadrupole_coupling_size_MHz": 67.8, "highest_NQR_line_MHz": 33.9}, "Pd": {"Vzz_1e21_V_per_m2": -3.24, "asymmetry": 0.6, "isotope": "105Pd", "quadrupole_coupling_size_MHz": 51.8, "highest_NQR_line_MHz": 14.6}}}, "structure": {"cell": {"a": 3.848, "c": 3.887}, "sites": [["Cr", "1a", 0, 0, 0], ["Ir", "1c", 0.5, 0.5, 0], ["Pd", "2e", 0, 0.5, 0.5]], "relaxed_in": "r²SCAN", "starting_structure": "a guess, made by putting other elements into a known structure and scaling its cell"}, "ground_state": {"method": "r²SCAN", "program": "our DFT code", "energy_above_hull_meV_per_atom": 152, "magnetic_order": "antiferromagnetic"}, "notes_on_the_results": {"notes": ["By Löwdin's projections in our DFT code, Ir's d orbitals hold 8.06 electrons, and dxy + dx²−y² − (dxz + dyz)/2 − dz² is +0.09, with z along the axis of Vzz. These counts move charge from anions to cations, so they compare only between sites with like neighbours, and to about 0.03 electron. A positive imbalance makes Vzz more positive, but uneven p orbitals, which aren't counted, often outweigh it.", "The gradient at Pd is what is left of large parts that cancel. In our repeats of gradients over 0.3 × 10²¹ V/m² that passed our other checks, our DFT code's and VASP's sizes differed by over a quarter at 3 of 36 sites of Pd.", "The gradient at Ir is less sure than the known error says.", "At Cr and Pd, a coarser mesh of k-points may change the gradient by up to a quarter, or by 0.04 × 10²¹ V/m² where it is small."]}, "run_times": {"this_property": ["Our DFT code, r²SCAN single point with electric field gradients, 3 runs (8 atoms, 15×15×15 k-mesh, spin-polarised): 37 to 42 s each on 16 vCPUs (Intel Xeon), summing to 2.0 min.", "Our DFT code, r²SCAN search for the lowest filling of the orbitals with electric field gradients (8 atoms, 15×15×15 k-mesh, spin-polarised): 2.1 min on 16 vCPUs (Intel Xeon).", "Our DFT code, r²SCAN single point with electric field gradients on a coarser k-mesh as a check, 3 runs (8 atoms, 12×12×12 k-mesh, spin-polarised): 87 s to 4.9 min each on 4 vCPUs (Intel Xeon), summing to 11 min.", "Our DFT code, r²SCAN search for the lowest filling of the orbitals with electric field gradients on a coarser k-mesh as a check (8 atoms, 12×12×12 k-mesh, spin-polarised): 2.0 min on 4 vCPUs (Intel Xeon).", "Our DFT code, r²SCAN single point (8 atoms, 9×9×9 k-mesh, spin-polarised): 35 s on 4 vCPUs (AMD EPYC).", "Together these used 2.0 vCPU-hours."]}}